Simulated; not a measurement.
{"formula": "CaZnAl2", "space_group": "Cmcm", "property": "Bader charges", "method": {"name": "r²SCAN, with Bader's analysis of the density", "program": "our DFT code", "known_error": "In our tests on over 100 crystals, our DFT code's and VASP's mean charges of an element differed by 0.01 e in the median, and by about 0.3 e at most, in perchlorates, where our DFT code's match a calculation with all the electrons."}, "notes": ["Sites are numbered by element in the order of the structure's list, and are given only where an element's atoms differ by 0.05 e or more.", "A Bader charge is not an oxidation state: in a salt it's usually smaller, and in an alloy it also counts how the atoms share the space.", "Our own script averages the atoms' charges, and gives any maximum of the density on a bond between two like atoms of a non-metal or metalloid to those atoms.", "Electrons between the atoms, as in an electride, count as an atom's unless the density has a maximum there."], "values": {"mean_charges_e": {"Ca": 1.33, "Zn": -1.52, "Al": 0.09}, "charges_of_unlike_sites_e": {"Ca1": 1.37, "Ca2": 1.3, "Al1": 0.18, "Al2": -0.19, "Al3": 0.19}, "mean_basin_volumes_Å3": {"Ca": 14.3, "Zn": 25.9, "Al": 20.5}}, "structure": {"cell": {"a": 4.289, "b": 16.492, "c": 9.19}, "sites": [["Ca", "4a", 0, 0, 0], ["Ca", "4c", 0, 0.1924, 0.25], ["Zn", "8f", 0, 0.355, 0.5254], ["Al", "4c", 0, 0.3917, 0.25], ["Al", "4c", 0, 0.5514, 0.25], ["Al", "8f", 0, 0.1947, 0.6024]], "relaxed_in": "r²SCAN", "starting_structure": "a calculated one from the Alexandria database"}, "ground_state": {"method": "r²SCAN", "program": "our DFT code", "energy_above_hull_meV_per_atom": 40, "magnetic_order": "none"}, "run_times": {"this_property": ["Our DFT code, r²SCAN single point with Bader charges (16 atoms, 270 k-points): 21 s on 16 vCPUs (AMD EPYC)."]}}